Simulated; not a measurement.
{"formula": "C7H13Cl2N3OPt", "space_group": "P-1", "property": "effective masses", "method": {"name": "r²SCAN+rVV10 without spin–orbit coupling or phonons, as the bare bands' conductivity masses, averaged over each edge's carriers at 300 K", "program": "The DFT code and BoltzTraP2 26.3.1"}, "notes": ["A carrier's mass is the harmonic mean over directions.", "The distance to the next band is the least at one k-point, among the states within 0.1 eV of the edge.", "A density-of-states mass gives the effective density of states at 300 K, and can lie under the conductivity mass where a band isn't parabolic.", "Spin–orbit coupling on its heavy atoms can change the masses markedly.", "Values are capped at 50 mₑ. A heavier mass is only rough, and the interpolation's noise can make it far too light.", "Coordinates of k are in the reciprocal axes of the conventional cell.", "The remaining notes are on the crystal's structure and ground state.", "In a crystal of molecules, the gap in r²SCAN+rVV10 was typically 35 to 45% narrower than by G₀W₀ in our tests.", "With spin–orbit coupling a gap in r²SCAN+rVV10 is usually too narrow, so it needn't be nearer the real one than the gap without."], "values": {"electron_mass_mₑ": 5.4, "electron_masses_by_direction_mₑ": {"at 21° from [101]": 2.8, "at 2° from [10−1]": 5.3, "normal to the ac plane": "over 50"}, "electron_density_of_states_mass_mₑ": 6.1, "effective_density_of_conduction_states_at_300_K_per_cm3": 3.8e+20, "conduction_bottom_at": "zone-boundary point k = (0.5, 0, 0.5)", "distance_to_the_next_conduction_band_eV": 0.17, "hole_mass_mₑ": 12, "hole_masses_by_direction_mₑ": {"at 9° from [101]": 4.9, "at 25° from the normal to the bc plane": 21, "normal to the ac plane": "over 50"}, "hole_density_of_states_mass_mₑ": 11, "effective_density_of_valence_states_at_300_K_per_cm3": 8.6e+20, "valence_top_at": "zone-boundary point k = (0, 0.5, 0.5)", "distance_to_the_next_valence_band_eV": 0.01}, "structure": {"cell": {"a": 6.95, "b": 8.585, "c": 9.776, "alpha": 73.16, "beta": 81.05, "gamma": 78.13}, "sites": [["N", "2i", 0.229, 0.2965, 0.2415], ["N", "2i", 0.2464, 0.0027, 0.2023], ["N", "2i", 0.2507, 0.816, 0.4673], ["H", "2i", 0.0068, 0.3321, 0.1067], ["H", "2i", 0.1066, 0.3992, 0.5998], ["H", "2i", 0.1091, 0.798, 0.5054], ["H", "2i", 0.1321, 0.3837, 0.2828], ["H", "2i", 0.1816, 0.5037, 0.6818], ["H", "2i", 0.2118, 0.1811, 0.8532], ["H", "2i", 0.2351, 0.3833, 0.0121], ["H", "2i", 0.2576, 0.617, 0.3753], ["H", "2i", 0.2792, 0.8845, 0.853], ["H", "2i", 0.3263, 0.6661, 0.0819], ["H", "2i", 0.3319, 0.7636, 0.5533], ["H", "2i", 0.367, 0.3295, 0.2259], ["H", "2i", 0.483, 0.6892, 0.3545], ["Pt", "2i", 0.2415, 0.0648, 0.3776], ["C", "2i", 0.168, 0.2946, 0.1019], ["C", "2i", 0.2186, 0.1247, 0.0806], ["C", "2i", 0.2319, 0.0843, 0.952], ["C", "2i", 0.2689, 0.9185, 0.9527], ["C", "2i", 0.2839, 0.8409, 0.207], ["C", "2i", 0.2937, 0.7954, 0.0809], ["C", "2i", 0.3233, 0.7281, 0.3525], ["O", "2i", 0.0728, 0.5006, 0.6302], ["Cl", "2i", 0.2372, 0.1406, 0.5874], ["Cl", "2i", 0.3638, 0.5835, 0.7893]], "relaxed_in": "r²SCAN+rVV10", "starting_structure": "a measured one from the Crystallography Open Database"}, "ground_state": {"method": "r²SCAN+rVV10", "program": "dft", "energy_above_hull_meV_per_atom": 158, "magnetic_order": "none"}, "notes_on_the_results": {"notes": ["Electrons, whose edge lies at the zone-boundary point k = (0.5, 0, 0.5): 2.76 mₑ at 21° from [101], 5.26 at 2° from [10−1] and 1500 normal to the ac plane, with a harmonic mean of 5.43. Their density-of-states mass, with all bands and valleys, is 6.14 mₑ. At the edge's own wavevector, the next band lies 0.34 eV higher. Among the states within 0.1 eV of the edge, that vertical distance falls to about 0.17 eV.", "Holes, whose edge lies at the zone-boundary point k = (0, 0.5, 0.5): 4.91 mₑ at 9° from [101], 20.9 at 25° from the normal to the bc plane and 340 normal to the ac plane, with a harmonic mean of 11.8. Their density-of-states mass, with all bands and valleys, is 10.6 mₑ. At the edge's own wavevector, the next band lies 0.16 eV lower. Among the states within 0.1 eV of the edge, that vertical distance falls to about 0.01 eV."], "on_the_method": {"known_error": "We have no test on crystals of molecules or on bands as narrow as its electrons' and holes', whose masses depend strongly on the functional, and whose real carriers often hop as small polarons."}}, "run_times": {"this_property": ["r²SCAN+rVV10 single point with band energies, 4 runs (54 atoms, 24 k-points): from 29 s (bands at 298 k-points) to 40 s (bands at 320 k-points) on 16 vCPUs, summing to 2.3 min.", "BoltzTraP2, band interpolation and Boltzmann transport (54 atoms, 9 bands, 309 irreducible k-points): 4 s on 4 vCPUs (AMD EPYC).", "Together these used 37 vCPU-minutes."]}}